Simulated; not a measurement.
{"formula": "OsBr4", "space_group": "Pbca", "property": "surface energy and band edges", "of": {"face": "(0 1 0)", "termination": "half a plane of Br, with half a plane of Br at 0.11 Å and Os at 1.47 Å beneath it as cut"}, "method": {"name": "r²SCAN+rVV10 on a slab, with HSE06 for the band edges that are marked so", "program": "dft", "known_error": "Magnets with a gap are untested, and on ten faces of other crystals ionisation energies were on average 0.8 eV too low in r²SCAN and 0.4 eV off in HSE06, and up to 1.7 and 1.1 too low."}, "notes": ["The slab was started in the crystal's magnetic order, and no other was tried at the face.", "The band edges given are the crystal's own.", "The surface stress is rough: in our test on one face of a metal, it went from 0.8 to 1.9 N/m with the mesh and the thickness.", "Layers, chains or molecules can stay where the learned potential left them, with forces under the limit, so the outer atoms' moves are unsure.", "The moments are sizes, for each element's outermost atoms, however deep those lie. Each is within a sphere whose radius is about 0.4 of its atom's shortest bond, so a change in that bond at the face changes the value by that alone.", "The cut isn't flat, but goes round some atoms.", "The cut breaks no bond between nearest neighbours.", "The slab's atoms weren't shaken in DFT, so any distortion that orders the orbitals at the face may have been missed. In our tests with a U on six faces whose ions have a choice of orbitals, shaking lowered two surface energies, by 12 and 23%.", "The slab is bare and stoichiometric. A learned potential (PET-OMat) chose its cut and starting positions, from which r²SCAN+rVV10 relaxed it, with its middle held. A reconstruction may have been missed.", "The remaining notes are on the crystal's structure and ground state.", "A real form can lie above another if it is made at high pressure or temperature. DFT can also misrank two forms, as r²SCAN puts rutile above anatase, and hcp Co above bcc.", "The ground state's band edges weren't searched for again with spin–orbit coupling, so its gap with that may be too wide. The ground state's two gaps alone don't show whether spin–orbit coupling has inverted the bands.", "Without a U, the gap in r²SCAN+rVV10 of a compound with moments on an open d shell can be several times too narrow.", "The magnetic orders were compared without spin–orbit coupling, which is strong on Os, and can change which is lowest.", "r²SCAN+rVV10 can choose the wrong magnetic order, or give one to a crystal that really has none."], "caution": "Some of these results are doubtful; see the notes after them.", "structure": {"cell": {"a": 6.308, "b": 12.013, "c": 14.589}, "sites": [["Os", "8c", 0.0887, 0.1318, 0.1819], ["Br", "8c", 0.0583, 0.7539, 0.4294], ["Br", "8c", 0.0749, 0.7447, 0.1889], ["Br", "8c", 0.2364, 0.5146, 0.3096], ["Br", "8c", 0.2457, 0.0075, 0.0693]], "relaxed_in": "r²SCAN+rVV10", "starting_structure": "a calculated one from the Materials Project", "slab": {"atoms": 80, "thickness_A": 24.0, "surface_cell": {"a": 6.31, "b": 14.59, "gamma": 90.0}}}, "values": {"surface_energy_J_per_m2": 0.16, "ionisation_energy_eV": 6.04, "electron_affinity_eV": 5.86, "ionisation_energy_hse06_eV": 6.62, "electron_affinity_hse06_eV": 5.66, "work_function_eV": 5.94, "gap_at_face_eV": 0.0, "tensile_surface_stress_averaged_over_directions_N_per_m": 0.0, "outer_atoms_move_out_from_slab_middle_A": {"Br": 0.02}, "moment_within_spheres_of_topmost_atoms_μB": {"Os": 1.09}, "their_moment_within_spheres_in_the_crystal_μB": {"Os": 1.07}}, "ground_state": {"method": "r²SCAN+rVV10", "program": "dft", "energy_above_hull_meV_per_atom": 32, "magnetic_order": "antiferromagnetic"}, "notes_on_the_results": {"notes": ["The slab has next to no gap. That may be because its faces have states of their own, but also because its d or f electrons have filled other orbitals than in the crystal, so all its values are doubtful.", "HSE06 was run on a mesh that is coarse for a slab with no gap, so its band edges are less sure.", "The values leave out spin–orbit coupling, which takes the crystal's gap from 0.18 to 0.17 eV, and can move both band edges. If it inverts the bands, the real face may have states that cross the gap.", "Another cut of this face gives 0.16 J/m².", "The remaining notes are on the crystal's structure and ground state.", "The crystal lies 32 meV per atom above another structure of this formula, one built by analogy with a form of OsCl₄, in space group Cmmm.", "By the formula's charges, its Os has four 5d electrons, and in an octahedron spin–orbit coupling usually leaves such an ion with no moment (J = 0). So the real crystal may well have no moments on Os, and no order of them. In our tests K₂OsBr₆ and Ba₂YIrO₆ kept their moments even with the coupling, though both are really non-magnetic (Warzanowski et al., doi:10.1103/PhysRevB.108.125120, 2023; and Hammerath et al., arXiv:1707.06027, 2017)."]}, "run_times": {"this_property": ["The learned potential PET-OMat, first guess at the structure, which DFT may not use (40 atoms): 11 s on 4 vCPUs (Intel Xeon).", "The learned potential PET-OMat, screening and relaxations of candidate slabs, 5 runs: from 58 s (at most 96 atoms, 1 face) to 9.7 min (at most 200 atoms, 5 faces) on 16 vCPUs, summing to 21 min.", "r²SCAN+rVV10 relaxation in a fixed cell, 10 runs (spin-polarised, cell with vacuum): from 55 s (40 atoms, 8 k-points, 5 steps) to 10 min (80 atoms, 8 k-points, 8 steps) on 16 vCPUs, summing to 37 min.", "r²SCAN+rVV10 relaxation in a fixed cell (120 atoms, 8 k-points, spin-polarised, cell with vacuum, 4 steps): 4.3 min on 32 vCPUs (AMD EPYC).", "r²SCAN+rVV10 single point, 19 runs (spin-polarised): from 21 s (40 atoms, 6 k-points, cell with vacuum) to 20 min (120 atoms, 10 k-points, cell with vacuum) on 16 vCPUs, summing to 64 min.", "r²SCAN+rVV10 single point with band energies, 7 runs (spin-polarised): from 14 s (40 atoms, 8 k-points, bands at 1 k-point) to 15 min (120 atoms, 10 k-points, bands at 11 k-points, cell with vacuum) on 16 vCPUs, summing to 41 min.", "HSE06 single point with band energies, 5 runs (40 atoms, 6 k-points, spin-polarised): from 62 s (bands at 1 k-point) to 2.7 min (bands at 8 k-points) on 32 vCPUs, summing to 9.1 min.", "PBEsol+U single point, 2 runs (40 atoms, 4 k-points, spin-polarised): 18 to 40 s each on 4 vCPUs (AMD EPYC).", "PBEsol+U search for the lowest filling of the orbitals (40 atoms, 4 k-points, spin-polarised, light settings): 7.1 min on 4 vCPUs (AMD EPYC).", "HSE06 single point, 5 runs (spin-polarised, cell with vacuum): from 5.3 min (40 atoms, 6 k-points) to 25 min (40 atoms, 8 k-points) on 16 vCPUs, summing to 72 min.", "Together these used 70 vCPU-hours.", "These runs were for 5 cuts of its faces together."]}}